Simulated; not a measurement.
{"formula": "K2NpF8", "space_group": "I4/mmm", "property": "relaxed structure and formation energy", "method": {"name": "r²SCAN+U (U = 1 eV on Np)", "program": "dft", "known_error": "On 18 oxides and halides of Np and Pu in our tests, each left out of the fit of its elements' energies, it missed measured formation enthalpies by 0.04 eV per atom on average, but, partly against estimated enthalpies, it put some halides 0.05 to 0.27 too low."}, "notes": ["A learned potential took the relaxation's first steps, and DFT finished it. No distortion of lower symmetry was looked for, except any that an order of spins or orbitals brings, so the crystal may be unstable against one.", "The values with spin–orbit coupling rest on a further run, with no atom moved and the spins started along c. All the others leave it out.", "The hull is built from a list of measured and predicted phases of these elements, in the same method. Most of those were relaxed by a learned potential and then loosely by DFT, which in a few left the potential's cell as it was.", "The energies of the metals with a U, and of O₂, F₂ and Cl₂, each have a shift that is fitted to measured formation enthalpies.", "In our tests on halides, partly against estimated enthalpies, the method favoured trivalent Np too much, by up to 0.25 eV per atom, which bears on the energy above the hull.", "The formation energy is relative to bcc K, Np's fitted energy and F₂'s fitted energy.", "The moments on neptunium are the spins alone, without the orbital moment, which opposes the spin and is usually as large or larger. The real moments on neptunium, and their order, may be quite different, or they may vanish.", "Neptunium has no stable isotope, so this crystal is radioactive.", "The formation energy isn't corrected for spin–orbit coupling.", "In our tests on NpO₂ and PuO₂, the gap in r²SCAN+U was 0.9 to 1.4 eV too narrow (against the measured gaps in McCleskey et al., J. Appl. Phys. 113, 013515, 2013).", "With spin–orbit coupling a gap in r²SCAN+U is usually too narrow, so it needn't be nearer the real one than the gap without.", "r²SCAN+U can choose the wrong magnetic order, or give one to a crystal that really has none."], "caution": "Some of these results are doubtful; see the notes after them.", "structure": {"cell": {"a": 6.283, "c": 10.77}, "sites": [["K", "4d", 0, 0.5, 0.25], ["Np", "2a", 0, 0, 0], ["F", "16m", 0.1943, 0.1943, 0.1135]], "relaxed_in": "r²SCAN+U (U = 1 eV on Np)", "before_relaxation": {"source": "a calculated one, made by putting other elements into a structure from the Materials Project or the Crystallography Open Database and relaxing it with the learned potential PET-OMat", "space_group": "I4/mmm", "cell": {"a": 6.381, "c": 10.981}, "sites": [["K", "4d", 0, 0.5, 0.25], ["Np", "2a", 0, 0, 0], ["F", "16m", 0.193, 0.193, 0.1127]]}}, "values": {"formation_energy_eV_per_atom": -3.135, "energy_above_hull_meV_per_atom": 25, "band_gap_eV": 1.48, "gap_is_direct": true, "least_direct_gap_eV": 1.48, "density_g_per_cm3": 3.65, "volume_Å3_per_atom": 19.32, "magnetic_order": "ferromagnetic", "kind_of_order_is_decided_in_this_method": false, "net_moment_μB_per_formula_unit": 1.0, "band_gap_with_spin_orbit_eV": 1.28, "dimensions_of_bonding": 3, "is_polar": false, "nearest_neighbours_Å": {"Np–F": 2.12, "K–F": 2.71}, "neighbours": {"K": "8 F at 2.71 Å", "Np": "8 F at 2.12 Å [NpF₈ cube]", "F": "1 Np at 2.12 Å and 2 K at 2.71 Å"}, "lowest_mixture_of_other_formulas": [{"formula": "K3NpF8", "space_group": "I4/mmm", "share_of_atoms": 0.623, "formation_energy_eV_per_atom": -3.373, "structure_is_from": "OQMD"}, {"formula": "NpF6", "space_group": "Pnma", "share_of_atoms": 0.273, "formation_energy_eV_per_atom": -3.188, "structure_is_from": "the Materials Project"}, {"formula": "KF3", "space_group": "Pnma", "share_of_atoms": 0.104, "formation_energy_eV_per_atom": -1.587, "structure_is_by_analogy": true}], "energy_above_that_mixture_meV_per_atom": 2}, "notes_on_the_results": {"notes": ["Another state ties with parallel spins, which are shown by convention.", "The lowest orders that were compared lie within 1 meV per magnetic atom of each other, so in this method the crystal would order only below about 10 K, if at all, unless other pairs of spins couple more strongly.", "The crystal lies 25 meV per atom above another structure of this formula, one built by analogy with a form of K₂ReF₈, in space group Pnma. That structure has a formation energy of −3.160 eV per atom and 15.7 Å³ per atom, and is listed with 44 atoms in its primitive cell. On its own mesh of k-points, that structure's gap is 1.3 eV in r²SCAN+U (a full calculation may find another magnetic order, and a gap that differs by about 1 eV).", "The magnetic order is undecided, since the lowest states are too close to rank with confidence.", "The gap depends on the order: in r²SCAN+U and on the same k-points, another state, with opposed spins and no net moment, has a gap that is 0.09 eV wider.", "Occupations of the f shells' natural orbitals, out of 1 for each spin, with U = 1 eV on Np: Np, majority 0.99, 0.27, 0.26, 0.21 × 2, 0.13 × 2 and minority 0.26, 0.20 × 2, 0.19, 0.11 × 2, 0.08. These 5f orbitals are found without spin–orbit coupling, which would mix them, so the real states are combinations of them.", "The electrons with a U may settle in several states, and this is the lowest that a search found in this cell.", "The band gap is direct, at the zone-boundary point k = (0, 0, 1). Both edges of the gap belong to the majority spin. Here k is in the reciprocal axes of the conventional cell."]}, "run_times": {"relaxation_and_ground_state": ["r²SCAN+U single point, 10 runs: from 11 s (11 atoms, 3×3×3 k-mesh, spin-polarised, light settings) to 55 s (22 atoms, 32 k-points, spin-polarised, light settings) on 4 vCPUs (Intel Xeon), summing to 4.7 min.", "r²SCAN+U single point, 3 runs (spin-polarised): from 9 s (11 atoms, 75 k-points) to 34 s (22 atoms, 100 k-points) on 16 vCPUs (Intel Xeon), summing to 57 s.", "r²SCAN+U search for the lowest filling of the orbitals, 2 runs (11 atoms, 16 k-points, spin-polarised, light settings): 10 s each on 4 vCPUs (Intel Xeon).", "r²SCAN+U relaxation (11 atoms, 75 k-points, spin-polarised, 4 steps): 26 s on 16 vCPUs (Intel Xeon).", "r²SCAN+U single point with band energies (11 atoms, 200 k-points, bands at 50 k-points, spin-polarised): 9 s on 16 vCPUs (AMD EPYC).", "r²SCAN+U single point with band energies, 3 runs (11 atoms, spin-polarised): from 28 s (32 k-points, bands at 12 k-points) to 45 s (200 k-points, bands at 21 k-points) on 4 vCPUs (Intel Xeon), summing to 1.8 min.", "r²SCAN+U+SOC single point with band energies, 2 runs (11 atoms, 32 k-points): 17 s (bands at 12 k-points) and 82 s (with a search for the band edges over many further k-points) on 16 vCPUs.", "Together these used 78 vCPU-minutes."]}}